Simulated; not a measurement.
{"formula": "LiBa2Si3", "space_group": "Fddd", "property": "relaxed structure and formation energy", "method": {"name": "r²SCAN", "program": "dft", "known_error": "On alloys and other crystals with few anions or none in our tests, it missed measured formation enthalpies by 0.05 eV per atom and volumes by 1.5% on average. Its competing phases and elements may have used one too. Put on one zero, their energies agreed within 0.13 meV per atom in nine of ten, but about one magnetic run in fifty ended in another state."}, "notes": ["A learned potential took the relaxation's first steps, and DFT finished it. No distortion of lower symmetry was looked for, except any that an order of spins or orbitals brings, so the crystal may be unstable against one.", "The hull is built from a list of measured and predicted phases of these elements, in the same method. Most of those were relaxed by a learned potential and then loosely by DFT, which in a few left the potential's cell as it was.", "A label such as Ba1 counts that element's sites, in the structure's order.", "The formation energy is relative to bcc Li, bcc Ba and diamond Si."], "caution": "Some of these results are doubtful; see the notes after them.", "values": {"formation_energy_eV_per_atom": -0.52, "energy_above_hull_meV_per_atom": 0, "cohesive_energy_eV_per_atom": 3.8, "band_gap_eV": 0.22, "gap_is_direct": false, "least_direct_gap_eV": 0.25, "density_g_per_cm3": 3.74, "volume_Å3_per_atom": 27.04, "magnetic_order": "none", "dimensions_of_bonding": 3, "is_polar": false, "nearest_neighbours_Å": {"Si–Si": 2.39, "Li–Si": 2.66, "Ba–Si": 3.36}, "neighbours": {"Li": "3 Si (1 at 2.66 and 2 at 2.68 Å) and 6 Ba (2 at 3.50 and 4 at 3.52 Å)", "Ba1": "8 Si at 3.50 to 3.61 Å and 4 Li at 3.52 Å", "Ba2": "10 Si at 3.36 to 3.62 Å and 2 Li at 3.50 Å", "Si1": "2 Si at 2.39 Å (120° apart), 1 Li at 2.66 Å and 6 Ba (2 at 3.42, 2 at 3.56 and 2 at 3.58 Å)", "Si2": "2 Si at 2.39 Å (120° apart), 1 Li at 2.68 Å and 6 Ba at 3.36 to 3.62 Å"}, "lowest_mixture_of_other_formulas": [{"formula": "LiBaSi2", "space_group": "Pnma", "share_of_atoms": 0.667, "formation_energy_eV_per_atom": -0.467, "structure_is_by_analogy": true}, {"formula": "BaSi", "space_group": "Cmcm", "share_of_atoms": 0.333, "formation_energy_eV_per_atom": -0.531, "structure_is_from": "the Materials Project"}], "energy_above_that_mixture_meV_per_atom": -32}, "structure": {"origin_choice": 2, "cell": {"a": 8.743, "b": 15.2, "c": 19.535}, "sites": [["Li", "16f", 0.125, 0.2926, 0.125], ["Ba", "16g", 0.125, 0.125, 0.0007], ["Ba", "16g", 0.125, 0.125, 0.4997], ["Si", "16f", 0.125, 0.4677, 0.125], ["Si", "32h", 0.1112, 0.2966, 0.8788]], "relaxed_in": "r²SCAN", "before_relaxation": {"source": "a calculated one from the Materials Project", "space_group": "Fddd", "origin_choice": 2, "cell": {"a": 8.742, "b": 15.2, "c": 19.628}, "sites": [["Li", "16f", 0.125, 0.2927, 0.125], ["Ba", "16g", 0.125, 0.125, 0.0007], ["Ba", "16g", 0.125, 0.125, 0.4995], ["Si", "16f", 0.125, 0.4676, 0.125], ["Si", "32h", 0.1113, 0.2965, 0.8786]]}}, "notes_on_the_results": {"notes": ["With a gap as narrow as this crystal's, r²SCAN can put the wrong valley lowest, as it does in Ge.", "Learned potentials relaxed some other structures of this formula and put them higher, and DFT didn't calculate them, so one may still be lower. The nearest is in space group Pnnm, and is estimated to lie about 55 meV per atom higher.", "The relaxed crystal is itself among the listed phases, one from the Materials Project, and the Materials Project or the COD lists a sample in its space group.", "No moments survive from a start with parallel spins.", "The band gap is indirect, from Γ to a point near k = (0, 0, 0.67). At their nearest, the two edges' k-points lie 0.21 Å⁻¹ apart. The least direct gap lies at a point near k = (0, 0, 0.33). Here k is in the reciprocal axes of the conventional cell.", "In r²SCAN, a gap as narrow as this crystal's is often half the real one, or less."]}, "run_times": {"relaxation_and_ground_state": ["r²SCAN single point, 3 runs (24 atoms): from 8 s (3×3×3 k-mesh, spin-polarised, light settings) to 15 s (3×3×3 k-mesh, spin-polarised) on 16 vCPUs (AMD EPYC), summing to 34 s.", "r²SCAN single point (24 atoms, 3×3×3 k-mesh, light settings): 12 s on 4 vCPUs (AMD EPYC).", "r²SCAN relaxation (24 atoms, 32 k-points, 4 steps): 24 s on 16 vCPUs (Intel Xeon).", "r²SCAN single point with band energies, 2 runs (24 atoms, 32 k-points): 11 s (bands at 12 k-points) and 20 s (bands at 53 k-points) on 16 vCPUs (AMD EPYC).", "Together these used 25 vCPU-minutes."]}}